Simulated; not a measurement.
{"defect": "a vacancy of O", "place": "9.4 Å from the electrode's outer plane at interface 2, in the monoclinic ZrO₂", "stack": "monoclinic ZrO₂(010) between TiN(001) electrodes with 5.5 more O per nm²", "series": ["A vacancy of O (3-fold in the interior), in a stack of monoclinic ZrO₂(010) between TiN(001) electrodes with 5.5 more O per nm², by its depth", "A vacancy of O in the middle of the oxide, for monoclinic ZrO₂ between electrodes, by the electrode"], "model": "The clean cell has 300 atoms and an area of 108 Å², with sides of 10.7 and 10.8 Å. It repeats the electrode and the oxide with no vacuum, so it's a shorted capacitor with two interfaces, whose outer planes of metal are 22.0 Å apart. The electrode is 5 atomic planes of rock-salt TiN(001). It's strained by +3.3% and −2.3% in the plane, to fit the oxide, which has r²SCAN's lattice. The oxide has 6 O atoms beyond its formula for each interface. From interface 1 to 2, its planes of 8 cations have 14, 16, 16, 16, 16, 16, 16 and 14 O atoms before, between and after them. The learned potential PET-MAD annealed its faces from 2200 K, with springs that kept the electrode whole and the layers from mixing. r²SCAN took the lowest of 3 such stacks, tried 14 local disturbances on it (none of the last round lowered it by over 0.06 eV), and relaxed its atoms and period. It is one model, and a real interface has many structures.", "method": "Plane-wave PAW DFT, with waves that fade out about a cutoff of 510 eV and end at 561, a shifted 2×2×1 k-mesh and 0.2 eV of Gaussian smearing, extrapolated to none. The meta-GGA r²SCAN and the screened hybrid HSE06 each relaxed all the atoms, and the meta-GGA LAK is a single point on r²SCAN's structures. Each functional's last run had a search for lower electronic states, and a free spin unless a note says otherwise. A hybrid gives the oxide the widest gap of these, and is the least suited to the metal. The learned potential PET-MAD relaxed 9 starts at this site. r²SCAN relaxed 1 of the resulting forms and the unrelaxed site, and then the lowest with its ions moved as for a higher and a lower charge. HSE06 began from r²SCAN's lowest, from any near rival of another charge, from the unrelaxed site, and with those moves if a level lay near the Fermi level. Before r²SCAN's lowest form was chosen, another learned potential relaxed 64 distortions of the best so far, which gave no new form to try. The lattice is the clean stack's. Every formation energy includes r²SCAN's step to a 4×4×1 mesh, which is +0.14 eV. The oxide's band edges are its bulk's in the same functional, lined up by the potential at its inner atoms. The cell is neutral, so any charge on the defect comes from the electrodes, whose Fermi level sets it. Every value is for this cell's 9.2 × 10¹³ defects per cm², with no correction to a lone defect. Inside the oxide that density favours smaller charges, lowers a positive defect's levels and raises a negative one's. No value has vibrations or temperature.", "known_errors": "Against 10 measured barriers for electrons, in stacks with stoichiometric interfaces, HSE06 was 1.34 eV off on average (42% of their size), mostly too low. That failed our check, as it did no better between like cases than predicting no change. Against 8 measured barriers for electrons, in stacks with oxidised interfaces, HSE06 was 0.80 eV off on average (25% of their size), mostly too low. That failed our check, as it did no better between like cases than predicting no change. A defect's shift of the barrier had the measured sign in 9 of 9 cases in HSE06, as a median over sites, though 7 of those medians were under 0.1 eV. No formation energy or size of a shift was checked. Where this model's barriers differ from a real gate's, a defect inside the oxide can take another charge there, and its energy differs by about its charge times that. In r²SCAN, doubling the cell's area (at one k-point) lowered the formation energies of charged defects inside the oxide by 0.07 to 0.21 eV in HfO₂ (four cases, averaging 3.5% of their mean size) and by 0.4 to 0.5 eV in SiO₂ (three, 23%). It moved two in amorphous Al₂O₃ by −0.1 and +0.7 eV, the second of which had rebuilt the small cell's glass, and two at an interface by up to 0.06 eV. A harder search, from other random starts, agreed within 0.02 eV in 22 of 23 sampled cases, and lowered one O vacancy in a glass by 1.4 eV (23%). Both used only PET-MAD. Further starts from another learned potential lowered 5 of 50 cases by over 0.1 eV, by a median of 0.4 eV (19%) and up to 4.8, and the method says whether this case had those. No search annealed, so a lower form can still be missed, above all in a glass.", "notes": ["In HSE06 charge +1 is only 0.04 eV higher.", "In LAK charge +2 is only 0.03 eV higher, and may well be the lower for a lone defect.", "In r²SCAN charge +1 is only 0.07 eV higher.", "By a continuum model that is good to about a factor of two, with a charge of +2 its periodic copies raise the formation energy by roughly 0.3 eV, against a lone defect's between the same electrodes."], "conventions": "A formation energy exchanges atoms with O₂ molecules. Edges and peaks count from the Fermi level, and the near atoms' places from the defect, with z rising through the oxide from interface 1 to 2. The barrier runs from the Fermi level to the oxide's conduction edge, and HSE06's is for its own relaxed stack. The bands' shift fades towards a far electrode because the two are shorted. A peak is one in the density of Kohn–Sham states on the oxide's atoms near the defect, between −5 and +2.8 eV, and isn't a charge transition level. An orbital of both spins that lay wholly on those atoms would count as two states. The defect's charge state counts from the clean site, and is inferred from the count of electrons, the spin and the electrode's gain of Bader electrons, where those agree. Other charge states are given if they were found within 0.7 eV in r²SCAN, or 0.35 in HSE06. The electrode's gain is a tenth to four fifths of the charge, since the oxide's polarisation offsets part of it, and its outer layer can take part. The energy of moving this site's O atom elsewhere is the vacancy's formation energy plus that of the O in its new place, in a separate cell with r²SCAN's structure, so the two don't interact. A negative scavenging energy means that the electrode's interior would take it. An O that is added at the interface often takes another's site and pushes that one along it or into the oxide, so its energy depends on this model's structure.", "the_site_in_the_clean_stack_in_r²SCAN": [{"atom": "O224", "bonds_angstrom": ["Zr 2.04", "Zr 2.09", "Zr 2.15"], "bader_charge": -1.32}], "formation_energy_eV": {"HSE06": 5.85, "LAK": 5.95, "r²SCAN": 5.93}, "inferred_charge_state": {"HSE06": "+2", "LAK": "+1", "r²SCAN": "+2"}, "other_charge_states_found_eV_higher": {"HSE06": {"+1": 0.04}, "LAK": {"+2": 0.03}, "r²SCAN": {"+1": 0.07}}, "scavenging_energies_eV": {"on an inner site of the electrode's N, which is pushed towards the interface or into it": {"HSE06": 4.93, "LAK": 5.26, "r²SCAN": 5.06}, "in a vacancy of N that the electrode already has": {"HSE06": 1.4, "LAK": 1.23, "r²SCAN": 1.07}}, "moving_its_O_to_the_nearer_interface_eV": {"HSE06": 4.25, "LAK": 4.0, "r²SCAN": 4.06}, "electron_barrier_of_the_clean_interface_eV": {"HSE06": 1.73, "LAK": 1.55, "r²SCAN": 1.52}, "agreement_of_the_functionals": {"formation_energy": "the same sign in all, with a spread of 0.10 eV, or 2% of its mean size"}, "relaxed_structure": {"HSE06": {"bonds_angstrom": {"Zr208": {"O200": 2.03, "O191": 2.04, "O196": 2.11, "O212": 2.12, "O217": 2.14, "O214": 2.15}, "Zr232": {"O248": 2.0, "O242": 2.01, "O220": 2.12, "O238": 2.12, "O236": 2.13, "O216": 2.23}, "Zr228": {"O240": 2.02, "O236": 2.04, "O211": 2.06, "O214": 2.1, "O244": 2.21, "O218": 2.23}}, "distances_across_the_vacancy_angstrom": {"Zr232–Zr228": {"now": 3.66, "clean": 3.35}, "Zr208–Zr228": {"now": 3.83, "clean": 3.42}, "Zr208–Zr232": {"now": 4.41, "clean": 3.93}}, "largest_move_of_a_host_atom_angstrom": {"within 5 Å": 0.4, "beyond": 0.13}, "near_atoms_angstrom": {"O214": [-0.41, -2.08, -0.37], "Zr208": [1.11, -1.21, -1.61], "Zr228": [-1.82, -1.13, 0.85], "Zr232": [0.1, 1.96, 1.28], "O236": [-1.5, 0.65, 1.8], "O212": [2.49, 0.02, -0.59], "O211": [-2.58, -0.02, -0.71], "O248": [1.08, 0.64, 2.42], "O200": [0.95, 0.62, -2.49], "O216": [-1.29, 2.57, -0.36], "O220": [1.35, 2.66, -0.28], "O244": [-0.34, -1.96, 2.26], "O217": [2.23, -2.51, -0.34], "Zr203": [-2.57, 1.69, -1.88], "O196": [-0.28, -2.05, -2.96], "Zr230": [0.95, -3.35, 1.22], "Zr204": [2.73, 1.71, -1.85], "O218": [-3.14, -2.5, -0.31], "O242": [-1.12, 3.16, 2.33], "O238": [1.54, 3.18, 2.26], "O240": [-3.01, -2.02, 2.22], "O191": [2.39, -2.01, -2.99]}}, "r²SCAN": {"bonds_angstrom": {"Zr208": {"O200": 2.04, "O191": 2.04, "O196": 2.11, "O212": 2.12, "O217": 2.14, "O214": 2.15}, "Zr232": {"O248": 2.0, "O242": 2.02, "O220": 2.12, "O238": 2.13, "O236": 2.14, "O216": 2.22}, "Zr228": {"O240": 2.02, "O236": 2.04, "O211": 2.06, "O214": 2.11, "O244": 2.19, "O218": 2.23}}, "distances_across_the_vacancy_angstrom": {"Zr232–Zr228": {"now": 3.66, "clean": 3.36}, "Zr208–Zr228": {"now": 3.82, "clean": 3.43}, "Zr208–Zr232": {"now": 4.38, "clean": 3.94}}, "largest_move_of_a_host_atom_angstrom": {"within 5 Å": 0.38, "beyond": 0.12}}, "r²SCAN's other form, which is the lowest in LAK": {"bonds_angstrom": {"Zr208": {"O200": 2.06, "O196": 2.13, "O212": 2.13, "O191": 2.14, "O217": 2.15, "O214": 2.17}, "Zr232": {"O248": 2.0, "O242": 2.08, "O220": 2.14, "O236": 2.14, "O238": 2.21, "O216": 2.25}, "Zr228": {"O211": 2.04, "O236": 2.06, "O240": 2.08, "O214": 2.13, "O244": 2.22, "O218": 2.26}}, "distances_across_the_vacancy_angstrom": {"Zr232–Zr228": {"now": 3.49, "clean": 3.36}, "Zr208–Zr228": {"now": 3.6, "clean": 3.43}, "Zr208–Zr232": {"now": 4.13, "clean": 3.94}}, "largest_move_of_a_host_atom_angstrom": {"within 5 Å": 0.19, "beyond": 0.06}}}, "other_minima_without_the_electronic_search": {"HSE06": [{"eV_higher": 0.04, "spin_in_the_oxide_muB": 1.0}], "r²SCAN": [{"eV_higher": 0.07, "spin_in_the_oxide_muB": 1.0}]}, "electrons": {"HSE06": {"oxide_edges_nearest_the_defect_in_the_clean_stack_eV": {"valence": -3.51, "conduction": 1.7}, "those_edges_as_the_layer_of_defects_shifts_them_eV": {"valence": -4.04, "conduction": 1.17}, "peaks_that_it_adds_in_that_gap": [{"eV": 0.96, "state": "empty", "states_on_the_near_atoms": 1.5, "mostly_on": ["Zr232", "Zr228", "Zr208"]}], "bader_electrons_gained_by_the_electrode": 0.78, "bader_charges": {"Zr208": 2.69, "Zr232": 2.66, "Zr228": 2.7}, "their_changes_from_the_clean_stack": {"Zr208": -0.04, "Zr232": -0.07, "Zr228": -0.04}, "spin_on_the_near_atoms_muB": 0.0, "shift_of_the_oxide's_bands_eV_by_distance_from_that_interface": {"4 Å": -0.22, "8 Å": -0.47, "12 Å": -0.51, "15 Å": -0.36, "18 Å": -0.2}}, "LAK": {"oxide_edges_nearest_the_defect_in_the_clean_stack_eV": {"valence": -2.79, "conduction": 1.5}, "those_edges_as_the_layer_of_defects_shifts_them_eV": {"valence": -3.05, "conduction": 1.23}, "peaks_that_it_adds_in_that_gap": [{"eV": -0.55, "state": "filled", "states_on_the_near_atoms": 0.9, "mostly_on": ["Zr232", "Zr208", "Zr228"]}, {"eV": 0.94, "state": "empty", "states_on_the_near_atoms": 0.8, "mostly_on": ["Zr232", "Zr228", "Zr208"]}], "bader_electrons_gained_by_the_electrode": 0.37, "bader_charges": {"Zr208": 2.55, "Zr232": 2.47, "Zr228": 2.48}, "their_changes_from_the_clean_stack": {"Zr208": -0.17, "Zr232": -0.25, "Zr228": -0.25}, "spin_on_the_near_atoms_muB": 0.88, "shift_of_the_oxide's_bands_eV_by_distance_from_that_interface": {"4 Å": -0.12, "8 Å": -0.24, "12 Å": -0.26, "15 Å": -0.19, "18 Å": -0.11}}, "r²SCAN": {"oxide_edges_nearest_the_defect_in_the_clean_stack_eV": {"valence": -2.69, "conduction": 1.47}, "those_edges_as_the_layer_of_defects_shifts_them_eV": {"valence": -3.23, "conduction": 0.93}, "peaks_that_it_adds_in_that_gap": [{"eV": 0.65, "state": "empty", "states_on_the_near_atoms": 1.5, "mostly_on": ["Zr232", "Zr228", "Zr208"]}], "bader_electrons_gained_by_the_electrode": 0.73, "bader_charges": {"Zr208": 2.65, "Zr232": 2.62, "Zr228": 2.65}, "their_changes_from_the_clean_stack": {"Zr208": -0.04, "Zr232": -0.07, "Zr228": -0.04}, "spin_on_the_near_atoms_muB": 0.0, "shift_of_the_oxide's_bands_eV_by_distance_from_that_interface": {"4 Å": -0.24, "8 Å": -0.49, "12 Å": -0.52, "15 Å": -0.37, "18 Å": -0.21}}}, "run_times": ["search of the defect's forms with the learned potential PET-MAD, 5 runs (299 to 301 atoms): 90 to 532 s each on 16 vCPUs (AMD EPYC, Intel Xeon).", "relaxation with r²SCAN, 17 runs (299 to 301 atoms): 106 to 980 s each on 16 vCPUs (AMD EPYC, Intel Xeon).", "single point with r²SCAN, 13 runs (299 to 301 atoms): 220 to 1,344 s each on 32 vCPUs (AMD EPYC).", "relaxation with r²SCAN, 4 runs (299 atoms): 617 to 1,312 s each on 32 vCPUs (AMD EPYC).", "relaxations with a learned potential, and not DFT, 5 runs (299 to 301 atoms): 7 to 14 s each on one shared H100.", "single point with HSE06, 7 runs (299 to 301 atoms): 201 to 890 s each on one H200.", "relaxation with HSE06, 2 runs (299 to 300 atoms): 44 to 87 s each on one H200.", "single point with HSE06 (300 atoms): 235 s on one H100.", "relaxation with HSE06, 3 runs (299 atoms): 57 to 131 s each on one H100.", "single point with LAK, 7 runs (299 to 301 atoms): 577 to 1,252 s each on 32 vCPUs (AMD EPYC, Intel Xeon).", "survey of an interstitial's places with the learned potential PET-MAD, 2 runs (301 atoms): 119 to 173 s each on 16 vCPUs (AMD EPYC).", "single point with PBEsol, 5 runs (299 to 301 atoms): 418 to 736 s each on 32 vCPUs (AMD EPYC)."]}